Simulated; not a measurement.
{"formula": "V2MnFeIr2Al2", "space_group": "P-4m2", "property": "electric field gradients and quadrupole couplings", "method": {"name": "r²SCAN", "program": "dft", "known_error": "These runs use the DFT code's usual PAW data, as the ground state did."}, "notes": ["The gradients are for atoms at rest. Vzz is the tensor's principal value of largest size. A coupling is the size of eQVzz/h, for the isotope's tabulated quadrupole moment Q (Stone, IAEA, INDC(NDS)-0833, 2021). A site's number counts its element's sites in the structure's order.", "Spin–orbit coupling is left out, which can move the gradients at and beside Ir. In our tests it moved some heavy elements' by next to nothing, and Bi's in Bi₂Se₃ by over half.", "The gradients are those of the magnetic state, whose order, uneven filling of the orbitals or slight distortion can give a site a gradient or an asymmetry that the structure's symmetry forbids. Where it makes a site's atoms differ, the largest is given. An NQR line leaves out the hyperfine field of that order, which would split it.", "The remaining notes are on the crystal's structure and ground state.", "r²SCAN puts the magnetic metals Cr, Fe and Co too low in energy beside many of their compounds, so one that has been made can seem unstable, most of all where that element is among its competing phases.", "r²SCAN can give a metal moments that are too large, or that the real one lacks, and can choose the wrong order."], "caution": "Some of these results are doubtful; see the notes after them.", "values": {"sites": {"V": {"Vzz_1e21_V_per_m2": -0.12, "asymmetry": 0.97, "isotope": "51V", "quadrupole_coupling_size_MHz": 0.15, "highest_NQR_line_MHz": 0.029}, "Mn": {"Vzz_1e21_V_per_m2": -0.13, "asymmetry": 0.0, "isotope": "55Mn", "quadrupole_coupling_size_MHz": 0.999, "highest_NQR_line_MHz": 0.3}, "Fe": {"Vzz_1e21_V_per_m2": 1.13, "asymmetry": 0.0}, "Ir1": {"Vzz_1e21_V_per_m2": 1.65, "asymmetry": 0.0, "Vzz_axis": "along c", "isotope": "191Ir", "quadrupole_coupling_size_MHz": 32.5, "highest_NQR_line_MHz": 16.3}, "Ir2": {"Vzz_1e21_V_per_m2": -1.39, "asymmetry": 0.0, "Vzz_axis": "along c", "isotope": "191Ir", "quadrupole_coupling_size_MHz": 27.5, "highest_NQR_line_MHz": 13.8}, "Al": {"Vzz_1e21_V_per_m2": 0.19, "asymmetry": 0.76, "isotope": "27Al", "quadrupole_coupling_size_MHz": 0.682, "highest_NQR_line_MHz": 0.188}}}, "structure": {"cell": {"a": 4.173, "c": 5.895}, "sites": [["V", "2g", 0, 0.5, 0.2484], ["Mn", "1a", 0, 0, 0], ["Fe", "1c", 0.5, 0.5, 0.5], ["Ir", "1b", 0.5, 0.5, 0], ["Ir", "1d", 0, 0, 0.5], ["Al", "2g", 0, 0.5, 0.7499]], "relaxed_in": "r²SCAN", "starting_structure": "a calculated one from the Open Quantum Materials Database"}, "ground_state": {"method": "r²SCAN", "program": "dft", "energy_above_hull_meV_per_atom": 49, "magnetic_order": "antiferromagnetic"}, "notes_on_the_results": {"notes": ["By Löwdin's projections in the DFT code, Ir1's d orbitals hold 8.02 electrons, and dxy + dx²−y² − (dxz + dyz)/2 − dz² is −0.04, with z along the axis of Vzz; Ir2's d orbitals hold 8.05 electrons, and dxy + dx²−y² − (dxz + dyz)/2 − dz² is +0.04, with z along the axis of Vzz. These counts move charge from anions to cations, so they compare only between sites with like neighbours, and to about 0.03 electron. A positive imbalance makes Vzz more positive, but uneven p orbitals, which aren't counted, often outweigh it.", "The gradient at Ir1 and Ir2 is less sure than the known error says.", "At V, Mn, Fe and Al, a coarser mesh of k-points may change the gradient by up to a quarter, or by 0.04 × 10²¹ V/m² where it is small.", "Where the asymmetry is near 1, Vzz's sign and axis say little."]}, "run_times": {"this_property": ["r²SCAN single point with electric field gradients (16 atoms, 896 k-points, spin-polarised): 4.1 min on 4 vCPUs (Intel Xeon).", "r²SCAN single point with electric field gradients on a coarser k-mesh as a check (16 atoms, 432 k-points, spin-polarised): 6.1 min on 4 vCPUs (Intel Xeon).", "r²SCAN single point (16 atoms, 432 k-points, spin-polarised): 75 s on 16 vCPUs (AMD EPYC).", "Together these used 61 vCPU-minutes."]}}